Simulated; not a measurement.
{"formula": "C14H26N2O10", "space_group": "P1", "property": "refractive index and optical absorption", "method": {"name": "r²SCAN+rVV10 by independent particles, moved to HSE06's gap, without excitons, local fields, phonons or spin–orbit coupling", "program": "dft", "known_error": "In our tests on three crystals of molecules or rare-gas atoms the refractive index was 6 to 9% too high, partly because their relaxed cells are denser than the measured ones."}, "notes": ["Local fields, which are strong in a molecule or a molecular ion, would lower the index most along its bonds, and can halve the birefringence, though they hardly changed a carbonate's.", "The onsets rest on HSE06's gap, which is too narrow in such crystals, and leave out excitons, which lower a real edge and so take back much of that error, or reverse it. In our two tests, that gap lay 0.3 and 0.4 eV above the measured edge of absorption.", "Coordinates of k are in the reciprocal axes of the conventional cell.", "The remaining notes are on the crystal's structure and ground state.", "In a crystal of molecules, the gap in r²SCAN+rVV10 was typically 35 to 45% narrower than by G₀W₀ in our tests."], "values": {"refractive_index_at_long_wavelengths": 1.58, "electronic_permittivity": 2.5, "refractive_index_at_589_nm": 1.59, "refractive_index_at_589_nm_by_polarisation": {"nearly perpendicular to the ac plane": 1.52, "nearly perpendicular to the bc plane": 1.61, "at 4° from c": 1.65}, "birefringence_at_long_wavelengths": 0.125, "birefringence_at_589_nm": 0.131, "abbe_number": 68, "onset_of_direct_absorption_at_1_per_μm_eV": 6.64, "onset_above_band_gap_eV": 0.15, "onset_of_direct_absorption_at_10_per_μm_eV": 7.68, "direct_absorption_at_589_nm_per_μm": 0, "efficiency_of_an_ideal_solar_cell_0.5_μm_thick_by_direct_absorption_percent": 0.0}, "structure": {"cell": {"a": 5.803, "b": 7.497, "c": 10.626, "alpha": 69.17, "beta": 73.63, "gamma": 86.11}, "sites": [["C", "1a", 0, 0, 0], ["C", "1a", 0.0017, 0.9561, 0.6976], ["C", "1a", 0.188, 0.0521, 0.8592], ["C", "1a", 0.2089, 0.9341, 0.7643], ["C", "1a", 0.2173, 0.2934, 0.2377], ["C", "1a", 0.288, 0.6352, 0.1741], ["C", "1a", 0.332, 0.1024, 0.2575], ["C", "1a", 0.5228, 0.4016, 0.314], ["C", "1a", 0.5729, 0.8688, 0.3887], ["C", "1a", 0.6366, 0.2094, 0.336], ["C", "1a", 0.6797, 0.4288, 0.839], ["C", "1a", 0.6965, 0.5512, 0.6854], ["C", "1a", 0.8767, 0.4958, 0.5723], ["C", "1a", 0.88, 0.4743, 0.8926], ["H", "1a", 0.0854, 0.2947, 0.3337], ["H", "1a", 0.1065, 0.4877, 0.6739], ["H", "1a", 0.164, 0.2014, 0.8005], ["H", "1a", 0.1343, 0.3288, 0.1522], ["H", "1a", 0.2062, 0.7814, 0.8272], ["H", "1a", 0.1503, 0.6329, 0.2688], ["H", "1a", 0.1942, -0.0083, 0.2889], ["H", "1a", 0.2066, 0.6571, 0.0894], ["H", "1a", 0.3607, 0.049, 0.882], ["H", "1a", 0.3232, 0.0409, 0.4641], ["H", "1a", 0.3272, 0.4583, 0.8857], ["H", "1a", 0.3904, 0.4055, 0.409], ["H", "1a", 0.4272, 0.7446, 0.1434], ["H", "1a", 0.4333, 0.7568, 0.4286], ["H", "1a", 0.4633, 0.1009, 0.1613], ["H", "1a", 0.5592, -0.0307, 0.6978], ["H", "1a", 0.5342, 0.453, 0.109], ["H", "1a", 0.5211, 0.5456, 0.6685], ["H", "1a", 0.6726, 0.8482, 0.4649], ["H", "1a", 0.662, 0.5117, 0.2815], ["H", "1a", 0.6938, 0.8723, 0.2886], ["H", "1a", 0.699, 0.2775, 0.8475], ["H", "1a", 0.7138, 0.1736, 0.4239], ["H", "1a", 0.7365, 0.6998, 0.6688], ["H", "1a", 0.7732, 0.2083, 0.2417], ["H", "1a", 0.7878, 0.9113, 0.9204], ["O", "1a", 0.0425, -0.0082, 0.5696], ["O", "1a", 0.0375, 0.0356, 0.0962], ["O", "1a", 0.0927, 0.4965, 0.8098], ["O", "1a", 0.0995, 0.4718, 0.5819], ["O", "1a", 0.4247, -0.0115, 0.6555], ["O", "1a", 0.459, 0.4528, 0.9283], ["O", "1a", 0.7897, 0.9289, 0.7814], ["O", "1a", 0.7941, 0.9194, 0.0156], ["O", "1a", 0.8226, 0.4802, 0.4738], ["O", "1a", 0.8319, 0.482, 0.0117], ["N", "1a", 0.4003, 0.4465, 0.2011], ["N", "1a", 0.4567, 0.0554, 0.3694]], "relaxed_in": "r²SCAN+rVV10", "starting_structure": "a measured one from the Crystallography Open Database"}, "ground_state": {"method": "r²SCAN+rVV10", "program": "dft", "energy_above_hull_meV_per_atom": 146, "magnetic_order": "none"}, "notes_on_the_results": {"notes": ["Every transition is moved up by 1.30 eV, which makes the least direct gap 6.51 eV, as in HSE06. That is also its band gap, to within 0.02 eV.", "The transition across r²SCAN+rVV10's least direct gap, at the zone-boundary point k = (0.5, −0.5, 0), is weak: its Kane energy 2|p|²/m is 0.01 eV, as a mean over polarisations. The first transition at that point whose mean Kane energy is 1 eV or more lies 1.89 eV higher.", "Some polarisation reaches 1 per μm at 6.60 eV, and at 6.81 eV all of them do, a spread of 0.21 eV. The first polarisation lies at 32° from c and the last at 11° from b, 37° apart. In between, the strongest absorption falls back to 0.58 per μm, at 6.74 eV.", "Up to 14 eV, the mean ε₂, smoothed by 0.1 eV, has a peak of 2.3 at 8.4 eV.", "The remaining notes are on the crystal's structure and ground state.", "Its volume ends 7% smaller than in the measured structure from which it began. The calculation leaves out thermal and zero-point expansion."]}, "run_times": {"this_property": ["HSE06 single point with band energies (52 atoms, 18 k-points, bands at 6 k-points): 60 s on 16 vCPUs (Intel Xeon).", "r²SCAN+rVV10 single point with independent-particle optics (52 atoms, 48 k-points, 187 bands, k·p interpolation between the k-points): 69 s on 16 vCPUs (Intel Xeon).", "r²SCAN+rVV10 single point with independent-particle optics (52 atoms, 48 k-points, 1 k-point for the optics, 79 empty bands): 55 s on 16 vCPUs (Intel Xeon).", "Together these used 49 vCPU-minutes."]}}